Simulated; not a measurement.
{"formula": "TiCoPd2", "space_group": "P4/mmm", "property": "electric field gradients and quadrupole couplings", "method": {"name": "r²SCAN", "program": "our DFT code", "known_error": "In our tests on 74 crystals, none a known magnet or with a U, 83 quadrupole couplings lay typically 10% from the measured ones, but small ones can be far off, and in four salts with nearly degenerate d orbitals Fe's Mössbauer splittings were mostly 1.6 to 3 times too large."}, "notes": ["The gradients are for atoms at rest. Vzz is the tensor's principal value of largest size. A coupling is the size of eQVzz/h, for the isotope's tabulated quadrupole moment Q (Stone, IAEA, INDC(NDS)-0833, 2021).", "The gradient at Pd is what is left of large parts that cancel. In our repeats of gradients over 0.3 × 10²¹ V/m² that passed our other checks, our DFT code's and VASP's sizes differed by over a quarter at 3 of 36 sites of Pd and 12 of 55 of Pt.", "The gradients are those of the magnetic state, whose order, uneven filling of the orbitals or slight distortion can give a site a gradient or an asymmetry that the structure's symmetry forbids. Where it makes a site's atoms differ, the largest is given. An NQR line leaves out the hyperfine field of that order, which would split it.", "The remaining notes are on the crystal's structure and ground state.", "r²SCAN puts the magnetic metals Cr, Fe and Co too low in energy beside many of their compounds, so one that has been made can seem unstable, most of all where that element is among its competing phases.", "r²SCAN can give a metal moments that are too large, or that the real one lacks, and can choose the wrong order."], "caution": "Some of these results are doubtful; see the notes after them.", "structure": {"cell": {"a": 3.81, "c": 3.814}, "sites": [["Ti", "1a", 0, 0, 0], ["Co", "1c", 0.5, 0.5, 0], ["Pd", "2e", 0, 0.5, 0.5]], "relaxed_in": "r²SCAN", "starting_structure": "a calculated one from the Alexandria database"}, "values": {"sites": {"Ti": {"Vzz_1e21_V_per_m2": -0.39, "asymmetry": 0.0, "isotope": "49Ti", "quadrupole_coupling_size_MHz": 2.34, "highest_NQR_line_MHz": 0.502}, "Co": {"Vzz_1e21_V_per_m2": -1.16, "asymmetry": 0.0, "Vzz_axis": "along c", "isotope": "59Co", "quadrupole_coupling_size_MHz": 11.8, "highest_NQR_line_MHz": 2.53}, "Pd": {"Vzz_1e21_V_per_m2": -4.95, "asymmetry": 0.38, "isotope": "105Pd", "quadrupole_coupling_size_MHz": 79.1, "highest_NQR_line_MHz": 23.1}}}, "ground_state": {"method": "r²SCAN", "program": "our DFT code", "energy_above_hull_meV_per_atom": 83, "magnetic_order": "ferrimagnetic"}, "notes_on_the_results": {"notes": ["By Löwdin's projections, Co's d orbitals hold 7.80 electrons, and dxy + dx²−y² − (dxz + dyz)/2 − dz² is +0.06, with z along the axis of Vzz. These counts move charge from anions to cations, so they compare only between sites with like neighbours, and to about 0.03 electron. A positive imbalance makes Vzz more positive, but uneven p orbitals, which aren't counted, often outweigh it.", "At Ti and Pd, a coarser mesh of k-points may change the gradient by up to a quarter, or by 0.04 × 10²¹ V/m² where it is small."]}, "run_times": {"this_property": ["Our DFT code, r²SCAN single point with electric field gradients, 2 runs (4 atoms, spin-polarised): 40 s (6,750 k-points) and 94 s (17,640 k-points) on 16 vCPUs (Intel Xeon).", "Our DFT code, r²SCAN single point (4 atoms, 3,920 k-points, spin-polarised): 90 s on 4 vCPUs (Intel Xeon).", "Together these used 42 vCPU-minutes."]}}